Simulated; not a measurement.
{"formula": "Pd8Al2Se", "space_group": "P4/mmm", "property": "optical response and colour of a metal", "method": {"name": "r²SCAN", "program": "dft", "known_error": "In our tests on 21 metals, its reflectance near 633 nm missed the measured one by 4 percentage points in the median, but by 19 to 28 in copper, TiN and AuAl₂, and in an earlier test by 38 in VN."}, "notes": ["The spectrum is that of independent particles, without local fields or spin–orbit coupling. The free electrons' damping isn't calculated, but taken as 0.1 eV. The transitions between bands are smeared by 0.1 eV, and their lifetimes, which would smooth peaks and dips, are left out.", "A reflectance is a flat surface's at normal incidence, and the colour is that of its mirror reflection in daylight. They and ε are means over polarisations. The film is free-standing and has that mean ε, and the sunlight is AM1.5G. The sphere is far smaller than the wavelength, and a value for a range is a mean over photon energy.", "The lowest plasmon is taken as the first energy at which ε₁ rises through zero with an ε₂ under 2, or under 5 if that zero is sharp."], "structure": {"cell": {"a": 3.938, "c": 10.803}, "sites": [["Pd", "2e", 0, 0.5, 0.5], ["Pd", "2g", 0, 0, 0.3253], ["Pd", "4i", 0, 0.5, 0.1515], ["Al", "2h", 0.5, 0.5, 0.3281], ["Se", "1a", 0, 0, 0]], "relaxed_in": "r²SCAN", "starting_structure": "a guess, made by putting other elements into another crystal's structure, and relaxing or resizing it with learned potentials"}, "values": {"unscreened_plasma_energy_of_free_electrons_eV": 2.94, "least_unscreened_plasma_energy_over_polarisations_eV": 2.83, "polarisation_of_plasmon_and_onset": "along c", "lowest_plasmon_eV": null, "interband_onset_eV": null, "reflectance_percent": {"450 nm": 60, "550 nm": 64, "633 nm": 66, "650 nm": 67}, "permittivity_at_633_nm": {"ε1": -11, "ε2": 24}, "interband_ε2": {"0.5 eV": 32, "0.75 eV": 50, "1 eV": 55, "1.25 eV": 54, "1.5 eV": 52, "2 eV": 23, "3 eV": 10, "5 eV": 4.7}, "plasmonic_quality_−ε1/ε2_at_633_nm": 0.45, "colour_CIELAB": {"L*": 84, "a*": 0, "b*": 4, "C*": 4}, "sunlight_absorbed_by_an_opaque_piece_percent": 35, "daylight_through_a_10_nm_film_percent": 21, "width_of_hyperbolic_range_eV": 0.0, "absorption_of_a_small_sphere_in_water_um2_per_um3": {"400 to 700 nm": 16, "700 to 1350 nm": 2.9}, "mean_interband_ε2_from_800_to_2500_nm": 52}, "ground_state": {"method": "r²SCAN", "program": "dft", "energy_above_hull_meV_per_atom": 11, "magnetic_order": "none"}, "notes_on_the_results": {"notes": ["The free electrons' plasma energy is 2.94 eV (2.8 across c and 3.2 along c). The plasmon is given for light polarised along c, where the crystal conducts best. That polarisation's ε₁ first rises through zero at 0.38 eV, but with an ε₂ of 46 that is too damped to count as a plasmon. That polarisation has no plasmon up to 24 eV.", "Up to 8 eV, the mean ε₂ of the transitions between bands has a local peak of 68 at 0.9 eV. For light polarised along c, the ε₂ of the transitions between bands is already over 1 at 0.3 eV, the lowest energy that is looked at, so no onset is given.", "The absorption of a small sphere of it in water has no strong, clear peak between 0.5 and 5 eV, but rises to 74 μm² per μm³ by 5 eV. The sphere's plasmon needs ε₁ near −3.5 and a small ε₂.", "From 5.90 eV to 6.05 eV, ε₁ is negative for one polarisation and positive for another, and that is the widest of several such stretches. But to count as hyperbolic it has to be larger in size than ε₂ in both, and no such range is 0.05 eV wide. Within that stretch it comes nearest at 5.96 eV, where ε is 0.21 + 4.9i across c and −0.06 + 5.1i along c."]}, "run_times": {"this_property": ["r²SCAN single point with independent-particle optics (11 atoms, 384 k-points, 192-point k-mesh for the optics, 176 bands, k·p interpolation between the k-points): 2.0 min on 4 vCPUs (AMD EPYC)."]}}